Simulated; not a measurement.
{"formula": "HfZr2IrAu2Al3", "space_group": "Amm2", "property": "optical response and colour of a metal", "method": {"name": "r²SCAN", "program": "dft", "known_error": "In our tests on 21 metals, its reflectance near 633 nm missed the measured one by 4 percentage points in the median, but by 19 to 28 in copper, TiN and AuAl₂, and in an earlier test by 38 in VN."}, "notes": ["The spectrum is that of independent particles, without local fields or spin–orbit coupling. The free electrons' damping isn't calculated, but taken as 0.1 eV. The transitions between bands are smeared by 0.1 eV, and their lifetimes, which would smooth peaks and dips, are left out.", "A reflectance is a flat surface's at normal incidence, and the colour is that of its mirror reflection in daylight. They and ε are means over polarisations. The film is free-standing and has that mean ε, and the sunlight is AM1.5G. The sphere is far smaller than the wavelength, and a value for a range is a mean over photon energy.", "r²SCAN puts the filled d bands of Au too high, so any transitions from them begin too low, in a true metal by some tenths of an eV.", "The lowest plasmon is taken as the first energy at which ε₁ rises through zero with an ε₂ under 2, or under 5 if that zero is sharp. The strongest peak of energy loss can lie far higher. Over 8 eV ε₁ often grazes zero, so the plasmon can be many eV wide, and another zero could have counted. Its energy hasn't been tested against measurement."], "values": {"unscreened_plasma_energy_of_free_electrons_eV": 2.76, "least_unscreened_plasma_energy_over_polarisations_eV": 2.07, "polarisation_of_plasmon_and_onset": "along a", "lowest_plasmon_eV": 15.87, "interband_onset_eV": null, "reflectance_percent": {"450 nm": 47, "550 nm": 49, "633 nm": 49, "650 nm": 49}, "permittivity_at_633_nm": {"ε1": 4.7, "ε2": 20}, "interband_ε2": {"0.5 eV": 36, "0.75 eV": 36, "1 eV": 30, "1.25 eV": 24, "1.5 eV": 27, "2 eV": 20, "3 eV": 14, "5 eV": 9.6}, "colour_CIELAB": {"L*": 75, "a*": 0, "b*": 2, "C*": 2}, "sunlight_absorbed_by_an_opaque_piece_percent": 47, "daylight_through_a_10_nm_film_percent": 25, "width_of_hyperbolic_range_eV": 0.0, "absorption_of_a_small_sphere_in_water_um2_per_um3": {"400 to 700 nm": 14, "700 to 1350 nm": 5.2}, "mean_interband_ε2_from_800_to_2500_nm": 31}, "structure": {"cell": {"a": 4.117, "b": 11.634, "c": 6.768}, "sites": [["Hf", "2a", 0, 0, 0], ["Zr", "4d", 0, 0.2045, 0.3894], ["Ir", "2a", 0, 0, 0.5978], ["Au", "4e", 0.5, 0.1648, 0.093], ["Al", "2b", 0.5, 0, 0.3549], ["Al", "4e", 0.5, 0.1205, 0.7135]], "relaxed_in": "r²SCAN", "starting_structure": "a calculated one from the Open Quantum Materials Database"}, "ground_state": {"method": "r²SCAN", "program": "dft", "energy_above_hull_meV_per_atom": 0, "magnetic_order": "none"}, "notes_on_the_results": {"notes": ["The free electrons' plasma energy is 2.76 eV (3.7 along a, 2.1 along b and 2.2 along c). The plasmon is given for light polarised along a, where the crystal conducts best. That polarisation's ε₁ first rises through zero at 1.25 eV, but with an ε₂ of 19 that is too damped to count as a plasmon. The lowest zero that is sharp, or has little loss, is the plasmon at 15.87 eV.", "Up to 8 eV, the mean ε₂ of the transitions between bands has local peaks of 14 at 3.6 eV and 12 at 4.7 eV. For light polarised along a, the ε₂ of the transitions between bands is already over 1 at 0.3 eV, the lowest energy that is looked at, so no onset is given. A clear window, in which it stays under 1 just above the plasmon, is looked for only where the plasmon lies under 5 eV.", "At 633 nm, by axis, ε is 2.2 + 11i along a, 7.5 + 25i along b and 4.4 + 23i along c. Depending on the polarisation, it reflects 40% along a, 54% along b and 53% along c, a contrast of 14 points.", "Between 0.5 and 5 eV, a small sphere of it in water absorbs with its most prominent peak at 4.12 eV, where its cross-section for each volume is 40 μm² per μm³ and ε is 0.11 + 8.2i for the polarisation that absorbs most. By 5 eV that cross-section has risen further, to 49. The sphere's plasmon needs ε₁ near −3.5 and a small ε₂.", "From 0.44 eV to 1.24 eV, ε₁ is negative for one polarisation and positive for another, and that is the widest of several such stretches. But to count as hyperbolic it has to be larger in size than ε₂ in both, and no such range is 0.05 eV wide. Within that stretch it comes nearest at 0.80 eV, where ε is −27 + 37i along a, 22 + 30i along b and 17 + 35i along c."]}, "run_times": {"this_property": ["r²SCAN single point with independent-particle optics (9 atoms, 384 k-points, 192-point k-mesh for the optics, 126 bands, k·p interpolation between the k-points): 2.0 min on 4 vCPUs (AMD EPYC)."]}}